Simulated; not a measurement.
{"formula": "MgCN2", "space_group": "P6_3/mmc", "property": "point defect", "of": {"defect": "interstitial Cu"}, "method": {"name": "r²SCAN supercell at one k-point, searched from several starting structures in PBEsol, relaxed in VASP, given its energies by single points in our DFT code, corrected for its size, and set against HSE06's band edges", "program": "VASP 6.6.1 for the supercells' structures, with our DFT code for their energies, our DFT code for the band edges and the permittivity, and pydefect 0.10.1 for the correction", "known_error": "Twenty-nine levels of Ti to Cu, nearly all in tetrahedral semiconductors, were 0.2 eV from measured ones on average, but both in gaps of over 3.5 eV were 0.8 too high; formation energies were 0.5 eV off for Schottky and Frenkel pairs, nearly all in halides, and a like calculation of neutral oxygen vacancies was 0.8 eV off. All those tests but the oxygen vacancies' had VASP's energies for the supercells, and not our DFT code's. The cells weren't relaxed again in our DFT code, which would usually change the energies only slightly. A capture's relaxation and emission peak are more sensitive to that."}, "notes": ["Charges from +3 to −1 were calculated, in a supercell of 72 atoms whose images lie 9.8 Å apart. There, at one mean-value k-point, away from Γ, VASP relaxed eleven defect structures with PBEsol, and then, with r²SCAN, the best at each charge that the defect held. A relaxation stops, often at its first step in the second functional, once it is predicted to gain under 4 meV more in the first or 8 meV in the second, and that gain is counted. One that runs out of steps may have up to 50 meV left. The size correction (after Kumagai and Oba) uses a static permittivity of 6.0 to 12.1 by axis.", "Where Cu has a partly filled d or f shell, its levels are less sure, since r²SCAN misplaces such a shell.", "The remaining notes are on the crystal's structure and ground state.", "The gap in r²SCAN is typically 20 to 30% too narrow, by our tests."], "caution": "Some of these results are doubtful; see the notes after them.", "structure": {"cell": {"a": 3.263, "c": 9.421}, "sites": [["Mg", "2a", 0, 0, 0], ["C", "2c", "1/3", "2/3", 0.25], ["N", "4f", "1/3", "2/3", 0.1202]], "relaxed_in": "r²SCAN", "starting_structure": "a calculated one from the Alexandria database"}, "values": {"host_band_gap_eV": 4.97, "stable_charges": [1, -1], "further_charges_may_be_stable": true, "transition_levels": [{"charges": "+1/-1", "above_valence_band_eV": 3.49, "below_conduction_band_eV": 1.48}], "formation_energy_with_fermi_level_at_valence_band_top_eV": {"+2": 1.52, "+1": 1.45, "0": 5.02, "-1": 8.43}, "formation_energy_with_fermi_level_in_mid_gap_eV": 3.94, "growth_for_these_energies": {"favours_the_defect": "most", "chemical_potentials_from_elements_at_0_K_eV": {"Cu": 0.0}, "in_equilibrium_with": ["elemental Cu"]}, "capture_of_a_carrier": {"charge_before": -1, "captures": "hole", "zero_phonon_line_eV": 3.4, "relaxation_energy_eV": 1.08, "mean_phonon_energy_meV": 106, "huang_rhys_factor": 10.2, "classical_barrier_to_nonradiative_capture_eV": 1.26, "emission_peak_if_radiative_eV": 2.33, "emission_width_at_300_K_eV": 0.81}}, "ground_state": {"method": "r²SCAN", "program": "our DFT code", "energy_above_hull_meV_per_atom": 0, "magnetic_order": "none"}, "notes_on_the_results": {"notes": ["Aligned by the mean electrostatic potential, HSE06's valence-band top lies 0.53 eV below r²SCAN's, and its conduction-band bottom 0.26 eV above r²SCAN's, whose gap is 4.18 eV with the supercell's settings. Unless it is said below, a deep level stays put while those edges move, so its depth changes by that edge's shift.", "The formation energies and levels are from single points in our DFT code with r²SCAN, at the same k-point, on the structures that VASP relaxed: the perfect cell's and the defect's at charges of +3, +2, +1, 0 and −1. The elements' energies are our DFT code's too, as the chemical potentials are. The structures, the spins, the orbitals that decide which states count and the relaxation that follows a capture are VASP's. So are r²SCAN's own gap and band edges above, and the energy by which the perfect crystal traps a carrier, which therefore compares only roughly with the energies here.", "The level (+1/−1) takes more than one electron at once, but there the charge 0 lies 0.09 eV higher, so near that a negative U isn't shown.", "At a charge of +1, it has 4 N at 1.99 to 2.14 Å and 3 C at 2.37 Å. At a charge of −1, it has 3 C at 1.88 Å, 3 N at 2.05 Å and 3 Mg at 2.59 Å.", "At a charge of −1 the defect can capture a hole from the valence-band top, which frees 3.40 eV. The atoms then move, by 1.1 amu^½ Å in mass-weighted distance, and give 1.08 eV to phonons, so the emission peaks at 2.33 eV. Of that relaxation, 0.39 eV is the correction for the cell's size, mostly for the ions' polarisation beyond it. The motion and its forces are only those within the cell. By the forces that set off that motion, the phonons' mean energy is 106 meV, and so the Huang–Rhys factor is 10. That makes the band 0.79 eV wide at half its height in the cold, and 0.81 eV at 300 K. The two states' parabolas cross 1.3 eV up, which is the classical barrier to capture without light. Any error in HSE06's gap passes into these energies. This capture is at the level (0/−1), 3.40 eV above the valence-band top and 1.57 eV below the conduction-band bottom. That isn't among the levels above, since the state at a charge of 0 misses being stable by 0.09 eV where it comes nearest. In that state, with one unpaired electron and 70% of the atoms' spin on one Cu and six N, it has 3 C at 1.97 Å, 3 N at 2.04 Å and 3 Mg at 2.63 Å. Stiff modes rule the phonons' mean energy, so the Huang–Rhys factor is a lower bound. This isn't the light of a transition within Cu's own d or f shells, which wasn't calculated. The hole is taken from its band's edge, though by this method it first traps itself in this crystal, by perhaps 0.22 eV, which would lower the zero-phonon line by as much. In our tests in GaN, this method's emission peaks were 0.15 to 0.9 eV too low.", "With the Fermi level at the valence-band top, the formation energy is 3.24 eV at a charge of +3. By these runs that charge is never stable, and in a larger cell the defect may not keep it.", "Each charge's spin was chosen at a k-point that splits degenerate levels, and in PBEsol unless another came close there, so a higher one may be the true one. Only its likeliest places were calculated, so a lower one may have been missed. Only the nearest neighbours are listed, so longer bonds may be left out. HSE06 often makes so wide a gap too narrow, by a few tenths of an eV or, in the widest, by over 2 eV, so levels may lie further from one edge or both than is given, and one just inside the true gap may be missed. The edges' error also passes into the formation energies of charged states, and of those with a shallow or localised carrier.", "Another form of this crystal is 1 meV per atom lower, so this one may be unstable to a distortion that this supercell can't hold."]}, "run_times": {"this_property": ["Our DFT code, r²SCAN single point (8 atoms, 147 k-points): 5 s on 4 vCPUs (AMD EPYC).", "Our DFT code, HSE06 single point (8 atoms, 72 k-points): 5 s on 16 vCPUs (Intel Xeon).", "Our DFT code, r²SCAN single point with band energies (8 atoms, 243 k-points, bands at 4 k-points): 3 s on 4 vCPUs (AMD EPYC).", "Our DFT code, r²SCAN DFPT Γ-point phonons, permittivity and Born charges with their ground state (8 atoms, 147 k-points, further k-points of its own for the field's response): 25 s on 4 vCPUs (AMD EPYC).", "pydefect, finite-size charge corrections, 14 runs: 2 to 3 s each on 4 vCPUs (AMD EPYC), summing to 35 s.", "Our DFT code, r²SCAN single point, 6 runs (1 k-point): from 20 s (73 atoms, charged cell) to 49 s (73 atoms, spin-polarised, charged cell) on 4 vCPUs (Intel Xeon), summing to 3.2 min.", "Its runs, timed or not, include those on the perfect crystal, and any on an element, but not those behind its hull of competing phases."]}}